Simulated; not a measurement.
{"material": "Pd(111) on LaGaO₃(010) (orthorhombic perovskite structure)", "family": "metal films on oxides and halides", "design": {"metal": "Pd(111)", "substrate": "LaGaO3(010)"}, "interface": "Pd(111) on LaGaO₃(010) (orthorhombic perovskite structure)", "metal_structure": "fcc", "model": "A clean film on a clean face, at 0 K. It is strained to a common cell with at least six of its atoms to a layer, and never to a smaller one or a multiple of that, even where the two lattices match, so it usually meets the face at many different sites. The work of adhesion is the work to part them, or twice the metal's surface energy if that is less. The contact angle follows from it by the Young–Dupré equation.", "method": "r²SCAN+rVV10 with PAW at 450 eV, in the DFT code. The learned potential PET-MAD searched for the face's reconstruction and the film's placing, and DFT relaxed the lowest that it found, with the ceramic's lower half held and the film's outer layers rigid. There is no dipole correction. The ceramic's surface energy is that of the lowest reconstruction that PET-MAD found in short searches of the face's smallest cell and of larger ones, by r²SCAN+rVV10, with its own PAW datasets and a smooth cutoff centred on 540 eV. It was relaxed on the slab's top, and the underside's share was taken off, so that the value is for a slab with it on both faces. A longer search might lower it. Each material's crystal, the ceramic's surface energy, the metal's and an insulator's band edges were calculated once beforehand, and aren't among this design's timed runs. The crystals and edges are from the DFT code, and a surface energy whose method isn't given above is from the DFT code.", "check_against_measurements": {"summary": "The work of adhesion was compared with published wetting, mostly read at second hand (Harding 1970, Ogino 1973, Li 1992, Gladkikh 2015, and others). Nearly all is of liquid drops, whose works were divided by 0.78, the median ratio of the liquids' measured tensions to the calculated surface energies. On 46 pairs, changes were 0.73 J/m² off, against 0.84 for predicting none, but changes of substrate alone were no better than predicting none, and Fe, Co and Ni on silica came out about 1 J/m² too low. So the least change is supported only for a change of metal. A single contact angle, fitted to all pairs, does better, at 0.60. Pairs that reacted in the laboratory were left out, though some are allowed here, such as Ti on MgO. The angle was not scored, and the height and the barrier are unchecked. Three pairs that were found later, on Y₂O₃ and BaTiO₃, were missed by 0.4 to 0.6 J/m², and leave those figures nearly as they are. Only 16 of the listed crystals were compared, so the rest are unchecked, as are films of Sb, Bi and compounds.", "properties": {"work of adhesion": {"bar": "missed, with an error in a change of 0.73 J/m² where at most 0.45 was allowed, and 73% of signs right where 80% were needed", "least_change_taken_as_resolved": "0.8 J/m²"}}, "failed": {"a work of adhesion's change between two substrates": "an error in a change of 0.68 J/m², against a bar of 0.45 and 0.60 for predicting no change"}}, "warnings": ["This face is polar, so half of its outermost plane was moved to the slab's other side. A real one may be compensated otherwise."], "caution": "Some of these results are doubtful; see the notes after them.", "work_of_adhesion_J_per_m2": null, "work_to_part_J_per_m2": null, "work_to_part_before_sides_relax_J_per_m2": null, "work_to_part_by_PET_MAD_J_per_m2": null, "given_back_as_sides_relax_J_per_m2": null, "contact_angle_degrees": null, "metal_surface_energy_J_per_m2": 1.89, "ceramic_surface_energy_mean_of_both_faces_J_per_m2": 1.6, "first_layer_above_highest_ceramic_atom_angstrom": 1.82, "first_layer_to_nearest_ceramic_atom": {"Pd–Ga": {"least_angstrom": 2.32, "mean_angstrom": 2.9, "film_atoms": 14, "film_atoms_near_the_least": 6, "near_means_within_angstrom": 0.35}, "Pd–O": {"least_angstrom": 2.09, "mean_angstrom": 2.72, "film_atoms": 14, "film_atoms_near_the_least": 6, "near_means_within_angstrom": 0.35}, "Pd–La": {"least_angstrom": 3.6, "mean_angstrom": 4.02, "film_atoms": 14, "film_atoms_near_the_least": 6, "near_means_within_angstrom": 0.35}}, "in_the_top_angstrom_of_a_cell_of_the_bare_face": "2 O and 1 Ga, for the reconstruction under the film", "area_angstrom2": 90.6, "film_principal_strains": [0.0352, -0.0471], "angle_as_laid_between_film_shortest_in_plane_bond_and_face_shortest_repeat_degrees": 0.0, "k_mesh": [5, 2, 1], "electron_barrier_with_HSE06_edges_eV": null, "ceramic_HSE06_gap_on_its_mesh_eV": 5.53, "barrier_range_over_the_middle_atoms_eV": null, "barrier_definition": "The bulk's HSE06 conduction edge, lined up on the electrostatic potential at the slab's middle atoms, less the slab's r²SCAN+rVV10 Fermi level. The range is the span of those atoms' line-ups. That span is between single sites of a thin, relaxed slab, and isn't the mean's error. In 173 test designs the innermost atoms alone moved the mean by at most about 0.25 eV.", "bulk_HSE06_and_r2SCAN_edges_seconds_on_16_CPUs": 175, "crystals": ["LaGaO₃ is indexed in Pnma, with a = 5.481 Å, b = 7.755 Å, c = 5.508 Å, as DFT relaxed it. It started from the Crystallography Open Database's entry 1526869, which PET-MAD relaxed first."], "structure_relaxed_by_PET_MAD": {"cell_angstrom": [[0.0, 5.481, 0.0], [-16.523, 0.0, 0.0], [0.0, 0.0, 35.429]], "elements": ["Ga", "Ga", "Ga", "O", "O", "O", "O", "O", "O", "La", "La", "La", "La", "La", "La", "O", "O", "O", "O", "O", "O", "O", "O", "O", "O", "O", "O", "Ga", "Ga", "Ga", "Ga", "Ga", "Ga", "O", "O", "O", "O", "O", "O", "La", "La", "La", "La", "La", "La", "O", "O", "O", "O", "O", "O", "O", "O", "O", "O", "O", "O", "Ga", "Ga", "Ga", "Ga", "Ga", "Ga", "O", "O", "O", "O", "O", "O", "La", "La", "La", "La", "La", "La", "O", "O", "O", "O", "O", "O", "O", "O", "O", "O", "O", "O", "Ga", "Ga", "Ga", "Ga", "Ga", "Ga", "O", "O", "O", "O", "O", "O", "La", "La", "La", "La", "La", "La", "O", "O", "O", "O", "O", "O", "O", "O", "O", "O", "O", "O", "Ga", "Ga", "Ga", "Pd", "Pd", "Pd", "Pd", "Pd", "Pd", "Pd", "Pd", "Pd", "Pd", "Pd", "Pd", "Pd", "Pd", "Pd", "Pd", "Pd", "Pd", "Pd", "Pd", "Pd", "Pd", "Pd", "Pd", "Pd", "Pd", "Pd", "Pd", "Pd", "Pd", "Pd", "Pd", "Pd", "Pd", "Pd", "Pd", "Pd", "Pd", "Pd", "Pd", "Pd", "Pd", "Pd", "Pd", "Pd", "Pd", "Pd", "Pd", "Pd", "Pd", "Pd", "Pd", "Pd", "Pd", "Pd", "Pd"], "positions_angstrom": [[-3.056, 3.01, 5.793], [-8.564, 3.01, 5.793], [-14.071, 3.01, 5.793], [-4.305, 1.822, 6.017], [-9.812, 1.822, 6.017], [-15.32, 1.822, 6.017], [-2.626, 4.64, 5.5], [-8.134, 4.64, 5.5], [-13.642, 4.64, 5.5], [-2.765, 0.199, 7.557], [-8.273, 0.199, 7.557], [-13.78, 0.199, 7.557], [-5.513, 2.88, 7.788], [-11.02, 2.88, 7.788], [-0.005, 2.88, 7.788], [-0.364, 5.332, 7.71], [-5.872, 5.332, 7.71], [-11.379, 5.332, 7.71], [-2.316, 2.702, 7.572], [-7.824, 2.702, 7.572], [-13.332, 2.702, 7.572], [-3.9, 4.293, 9.303], [-9.407, 4.293, 9.303], [-14.915, 4.293, 9.303], [-4.266, 1.566, 9.35], [-9.774, 1.566, 9.35], [-15.282, 1.566, 9.35], [-2.745, 2.762, 9.644], [-8.252, 2.762, 9.644], [-13.76, 2.762, 9.644], [-16.518, 0.006, 9.578], [-5.502, 0.006, 9.578], [-11.01, 0.006, 9.578], [-1.515, 1.257, 9.857], [-7.022, 1.257, 9.857], [-12.53, 1.257, 9.857], [-1.212, 3.942, 9.954], [-6.719, 3.942, 9.954], [-12.227, 3.942, 9.954], [-2.72, 5.378, 11.526], [-8.227, 5.378, 11.526], [-13.735, 5.378, 11.526], [-0.019, 2.624, 11.596], [-5.526, 2.624, 11.596], [-11.034, 2.624, 11.596], [-5.131, 0.049, 11.536], [-10.639, 0.049, 11.536], [-16.146, 0.049, 11.536], [-3.13, 2.786, 11.57], [-8.638, 2.786, 11.57], [-14.145, 2.786, 11.57], [-1.256, 3.988, 13.217], [-6.764, 3.988, 13.217], [-12.271, 3.988, 13.217], [-1.498, 1.247, 13.217], [-7.005, 1.247, 13.217], [-12.513, 1.247, 13.217], [0.0, 0.0, 13.499], [-5.508, 0.0, 13.499], [-11.015, 0.0, 13.499], [-2.754, 2.74, 13.499], [-8.261, 2.74, 13.499], [-13.769, 2.74, 13.499], [-4.261, 1.495, 13.768], [-9.767, 1.498, 13.775], [-15.266, 1.491, 13.767], [-4.016, 4.234, 13.756], [-9.512, 4.239, 13.765], [-15.022, 4.23, 13.756], [-2.792, 0.111, 15.442], [-8.309, 0.12, 15.481], [-13.784, 0.108, 15.433], [-5.498, 2.858, 15.452], [-10.963, 2.855, 15.486], [-16.494, 2.848, 15.453], [-0.39, 5.429, 15.414], [-5.917, 5.442, 15.437], [-11.385, 5.435, 15.446], [-2.374, 2.684, 15.448], [-7.904, 2.682, 15.486], [-13.371, 2.68, 15.468], [-4.014, 4.244, 17.003], [-9.506, 4.26, 17.068], [-15.0, 4.248, 17.006], [-4.284, 1.493, 17.024], [-9.792, 1.495, 17.117], [-15.282, 1.466, 17.03], [-2.787, 2.723, 17.407], [-8.295, 2.736, 17.503], [-13.797, 2.706, 17.431], [-16.493, 5.462, 17.337], [-5.486, 5.482, 17.373], [-10.982, 5.468, 17.407], [-1.496, 1.186, 17.682], [-7.01, 1.206, 17.778], [-12.502, 1.181, 17.74], [-1.188, 3.953, 17.654], [-6.72, 3.986, 17.726], [-12.191, 3.944, 17.727], [-2.567, 5.255, 19.408], [-8.082, 5.282, 19.542], [-13.682, 5.236, 19.382], [-0.073, 2.576, 19.359], [-5.503, 2.631, 19.356], [-11.078, 2.583, 19.436], [-4.896, 0.038, 19.338], [-10.454, 0.033, 19.514], [-16.035, 0.005, 19.372], [-3.171, 2.852, 19.262], [-8.729, 2.884, 19.357], [-14.286, 2.828, 19.258], [-17.671, 3.94, 20.987], [-6.51, 4.031, 21.016], [-12.284, 3.946, 20.968], [-1.324, 1.207, 20.983], [-6.629, 1.296, 21.026], [-12.505, 1.163, 20.947], [-0.016, 5.392, 21.2], [-5.328, 5.455, 21.175], [-11.139, 5.414, 21.269], [-3.796, 5.385, 23.022], [-3.83, 8.134, 23.079], [-6.218, 6.915, 23.129], [-8.529, 5.662, 23.088], [-6.198, 9.581, 23.162], [-8.517, 8.407, 23.13], [-10.802, 7.195, 23.154], [-13.285, 6.489, 22.902], [-10.77, 9.876, 23.37], [-13.22, 9.183, 22.878], [-15.612, 7.896, 23.09], [-1.5, 6.698, 23.08], [-15.516, 10.623, 23.266], [-1.457, 9.386, 23.075], [-2.256, 5.136, 25.371], [-2.254, 7.883, 25.39], [-4.609, 6.688, 25.373], [-6.949, 5.478, 25.421], [-4.603, 9.432, 25.389], [-6.949, 8.209, 25.446], [-9.318, 7.016, 25.423], [-11.709, 5.862, 25.43], [-9.275, 9.758, 25.493], [-11.706, 8.567, 25.447], [-14.052, 7.397, 25.314], [-16.445, 6.346, 25.445], [-14.003, 10.123, 25.385], [-16.415, 9.071, 25.426], [-0.684, 4.87, 27.682], [-0.684, 7.61, 27.682], [-3.044, 6.436, 27.682], [-5.405, 5.261, 27.682], [-3.044, 9.176, 27.682], [-5.405, 8.002, 27.682], [-7.765, 6.827, 27.682], [-10.126, 5.652, 27.682], [-7.765, 9.568, 27.682], [-10.126, 8.393, 27.682], [-12.486, 7.218, 27.682], [-14.846, 6.044, 27.682], [-12.486, 9.959, 27.682], [-14.846, 8.785, 27.682], [-3.831, 5.13, 29.929], [-3.831, 7.871, 29.929], [-6.192, 6.696, 29.929], [-8.552, 5.522, 29.929], [-6.192, 9.437, 29.929], [-8.552, 8.262, 29.929], [-10.912, 7.088, 29.929], [-13.273, 5.914, 29.929], [-10.912, 9.828, 29.929], [-13.273, 8.654, 29.929], [-15.633, 7.48, 29.929], [-1.471, 6.305, 29.929], [-15.633, 10.22, 29.929], [-1.471, 9.046, 29.929]]}, "structure_relaxed_by_DFT": {"cell_angstrom": [[0.0, 5.481, 0.0], [-16.523, 0.0, 0.0], [0.0, 0.0, 35.429]], "elements": ["Ga", "Ga", "Ga", "O", "O", "O", "O", "O", "O", "La", "La", "La", "La", "La", "La", "O", "O", "O", "O", "O", "O", "O", "O", "O", "O", "O", "O", "Ga", "Ga", "Ga", "Ga", "Ga", "Ga", "O", "O", "O", "O", "O", "O", "La", "La", "La", "La", "La", "La", "O", "O", "O", "O", "O", "O", "O", "O", "O", "O", "O", "O", "Ga", "Ga", "Ga", "Ga", "Ga", "Ga", "O", "O", "O", "O", "O", "O", "La", "La", "La", "La", "La", "La", "O", "O", "O", "O", "O", "O", "O", "O", "O", "O", "O", "O", "Ga", "Ga", "Ga", "Ga", "Ga", "Ga", "O", "O", "O", "O", "O", "O", "La", "La", "La", "La", "La", "La", "O", "O", "O", "O", "O", "O", "O", "O", "O", "O", "O", "O", "Ga", "Ga", "Ga", "Pd", "Pd", "Pd", "Pd", "Pd", "Pd", "Pd", "Pd", "Pd", "Pd", "Pd", "Pd", "Pd", "Pd", "Pd", "Pd", "Pd", "Pd", "Pd", "Pd", "Pd", "Pd", "Pd", "Pd", "Pd", "Pd", "Pd", "Pd", "Pd", "Pd", "Pd", "Pd", "Pd", "Pd", "Pd", "Pd", "Pd", "Pd", "Pd", "Pd", "Pd", "Pd", "Pd", "Pd", "Pd", "Pd", "Pd", "Pd", "Pd", "Pd", "Pd", "Pd", "Pd", "Pd", "Pd", "Pd"], "positions_angstrom": [[-3.056, 3.01, 5.793], [-8.564, 3.01, 5.793], [-14.071, 3.01, 5.793], [-4.305, 1.822, 6.017], [-9.812, 1.822, 6.017], [-15.32, 1.822, 6.017], [-2.626, 4.64, 5.5], [-8.134, 4.64, 5.5], [-13.642, 4.64, 5.5], [-2.765, 0.199, 7.557], [-8.273, 0.199, 7.557], [-13.78, 0.199, 7.557], [-5.513, 2.88, 7.788], [-11.02, 2.88, 7.788], [-0.005, 2.88, 7.788], [-0.364, 5.332, 7.71], [-5.872, 5.332, 7.71], [-11.379, 5.332, 7.71], [-2.316, 2.702, 7.572], [-7.824, 2.702, 7.572], [-13.332, 2.702, 7.572], [-3.9, 4.293, 9.303], [-9.407, 4.293, 9.303], [-14.915, 4.293, 9.303], [-4.266, 1.566, 9.35], [-9.774, 1.566, 9.35], [-15.282, 1.566, 9.35], [-2.745, 2.762, 9.644], [-8.252, 2.762, 9.644], [-13.76, 2.762, 9.644], [-16.518, 0.006, 9.578], [-5.502, 0.006, 9.578], [-11.01, 0.006, 9.578], [-1.515, 1.257, 9.857], [-7.022, 1.257, 9.857], [-12.53, 1.257, 9.857], [-1.212, 3.942, 9.954], [-6.719, 3.942, 9.954], [-12.227, 3.942, 9.954], [-2.72, 5.378, 11.526], [-8.227, 5.378, 11.526], [-13.735, 5.378, 11.526], [-0.019, 2.624, 11.596], [-5.526, 2.624, 11.596], [-11.034, 2.624, 11.596], [-5.131, 0.049, 11.536], [-10.639, 0.049, 11.536], [-16.146, 0.049, 11.536], [-3.13, 2.786, 11.57], [-8.638, 2.786, 11.57], [-14.145, 2.786, 11.57], [-1.256, 3.988, 13.217], [-6.764, 3.988, 13.217], [-12.271, 3.988, 13.217], [-1.498, 1.247, 13.217], [-7.005, 1.247, 13.217], [-12.513, 1.247, 13.217], [0.0, 0.0, 13.499], [-5.508, 0.0, 13.499], [-11.015, 0.0, 13.499], [-2.754, 2.74, 13.499], [-8.261, 2.74, 13.499], [-13.769, 2.74, 13.499], [-4.257, 1.493, 13.78], [-9.763, 1.498, 13.783], [-15.262, 1.49, 13.777], [-4.021, 4.23, 13.771], [-9.518, 4.236, 13.779], [-15.028, 4.228, 13.771], [-2.791, 0.104, 15.424], [-8.306, 0.114, 15.457], [-13.785, 0.102, 15.416], [-5.504, 2.849, 15.433], [-10.977, 2.85, 15.46], [-16.503, 2.841, 15.431], [-0.401, 5.442, 15.414], [-5.926, 5.447, 15.435], [-11.394, 5.447, 15.44], [-2.374, 2.69, 15.455], [-7.9, 2.689, 15.488], [-13.374, 2.687, 15.469], [-4.025, 4.248, 17.019], [-9.517, 4.269, 17.078], [-15.02, 4.252, 17.016], [-4.283, 1.49, 17.045], [-9.791, 1.503, 17.121], [-15.281, 1.471, 17.049], [-2.792, 2.729, 17.399], [-8.298, 2.741, 17.479], [-13.802, 2.72, 17.414], [-16.502, 5.472, 17.317], [-5.497, 5.484, 17.35], [-10.989, 5.483, 17.375], [-1.482, 1.212, 17.695], [-7.004, 1.219, 17.778], [-12.489, 1.214, 17.739], [-1.214, 3.981, 17.663], [-6.737, 3.998, 17.73], [-12.218, 3.981, 17.714], [-2.598, 5.283, 19.36], [-8.113, 5.299, 19.483], [-13.689, 5.277, 19.333], [-0.054, 2.612, 19.314], [-5.505, 2.64, 19.323], [-11.072, 2.625, 19.379], [-4.919, 0.037, 19.348], [-10.469, 0.047, 19.501], [-16.025, 0.017, 19.376], [-3.197, 2.855, 19.261], [-8.743, 2.888, 19.347], [-14.28, 2.847, 19.255], [-17.699, 3.966, 20.972], [-6.557, 4.02, 21.019], [-12.3, 3.982, 20.965], [-1.347, 1.242, 20.958], [-6.695, 1.289, 21.016], [-12.516, 1.215, 20.939], [-0.046, 5.42, 21.17], [-5.382, 5.453, 21.154], [-11.157, 5.451, 21.248], [-3.81, 5.395, 23.0], [-3.814, 8.146, 23.032], [-6.203, 6.918, 23.102], [-8.513, 5.641, 23.042], [-6.188, 9.574, 23.138], [-8.496, 8.378, 23.064], [-10.785, 7.125, 23.142], [-13.307, 6.605, 22.876], [-10.746, 9.805, 23.305], [-13.248, 9.284, 22.871], [-15.622, 7.925, 23.1], [-1.505, 6.719, 23.046], [-15.527, 10.654, 23.233], [-1.467, 9.41, 23.049], [-2.246, 5.147, 25.329], [-2.244, 7.893, 25.347], [-4.596, 6.697, 25.325], [-6.933, 5.467, 25.378], [-4.59, 9.434, 25.344], [-6.934, 8.199, 25.402], [-9.288, 6.991, 25.379], [-11.676, 5.816, 25.366], [-9.25, 9.73, 25.428], [-11.68, 8.528, 25.383], [-14.03, 7.374, 25.291], [-16.441, 6.363, 25.395], [-13.98, 10.102, 25.333], [-16.411, 9.089, 25.385], [-0.656, 4.844, 27.622], [-0.656, 7.585, 27.622], [-3.016, 6.41, 27.622], [-5.376, 5.236, 27.622], [-3.016, 9.151, 27.622], [-5.376, 7.976, 27.622], [-7.737, 6.802, 27.622], [-10.097, 5.627, 27.622], [-7.737, 9.542, 27.622], [-10.097, 8.368, 27.622], [-12.457, 7.193, 27.622], [-14.818, 6.019, 27.622], [-12.457, 9.934, 27.622], [-14.818, 8.759, 27.622], [-3.803, 5.105, 29.869], [-3.803, 7.846, 29.869], [-6.163, 6.671, 29.869], [-8.524, 5.497, 29.869], [-6.163, 9.412, 29.869], [-8.524, 8.237, 29.869], [-10.884, 7.063, 29.869], [-13.244, 5.888, 29.869], [-10.884, 9.803, 29.869], [-13.244, 8.629, 29.869], [-15.605, 7.454, 29.869], [-1.442, 6.28, 29.869], [-15.605, 10.195, 29.869], [-1.442, 9.02, 29.869]]}, "notes_on_the_results": {"warnings": ["The film wasn't laid on the reconstruction whose surface energy is given, but on a costlier one. On the lower one its height, its structure and any barrier could differ a good deal."], "why_null": "Values of work_of_adhesion_J_per_m2, work_to_part_J_per_m2, work_to_part_before_sides_relax_J_per_m2, work_to_part_by_PET_MAD_J_per_m2, given_back_as_sides_relax_J_per_m2, contact_angle_degrees, electron_barrier_with_HSE06_edges_eV and barrier_range_over_the_middle_atoms_eV that aren't known to be sound are left out."}, "run_times": ["search of a film's placings with PET-MAD (176 atoms): 197 s on 16 vCPUs (AMD EPYC).", "r²SCAN+rVV10 relaxation of a slab, 5 runs (56 to 176 atoms): 85 to 2,237 s each on 16 vCPUs (AMD EPYC, Intel Xeon).", "r²SCAN+rVV10 levels of a slab (176 atoms): 332 s on 16 vCPUs (AMD EPYC)."]}